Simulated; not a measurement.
{"formula": "Y3AgZn3", "space_group": "C2/m", "property": "electric field gradients and quadrupole couplings", "method": {"name": "r²SCAN", "program": "dft", "known_error": "In our tests on 74 crystals, none a known magnet or with a U, 83 quadrupole couplings lay typically 10% from the measured ones, but small ones can be far off, and in four salts with nearly degenerate d orbitals Fe's Mössbauer splittings were mostly 1.6 to 3 times too large."}, "notes": ["The gradients are for atoms at rest. Vzz is the tensor's principal value of largest size. A coupling is the size of eQVzz/h, for the isotope's tabulated quadrupole moment Q (Stone, IAEA, INDC(NDS)-0833, 2021). A site's number counts its element's sites in the structure's order.", "The gradients are those of the magnetic state, whose order, uneven filling of the orbitals or slight distortion can give a site a gradient or an asymmetry that the structure's symmetry forbids. Where it makes a site's atoms differ, the largest is given. An NQR line leaves out the hyperfine field of that order, which would split it.", "The remaining notes are on the crystal's structure and ground state.", "r²SCAN can give a metal moments that are too large, or that the real one lacks, and can choose the wrong order."], "caution": "Some of these results are doubtful; see the notes after them.", "values": {"sites": {"Y1": {"Vzz_1e21_V_per_m2": 3.97, "asymmetry": 0.69}, "Y2": {"Vzz_1e21_V_per_m2": 0.9, "asymmetry": 0.79}, "Y3": {"Vzz_1e21_V_per_m2": -2.79, "asymmetry": 0.04}, "Ag": {"Vzz_1e21_V_per_m2": -7.86, "asymmetry": 0.53}, "Zn1": {"Vzz_1e21_V_per_m2": 2.01, "asymmetry": 0.72, "Vzz_axis": "at 83° to its shortest bond (to Ag)", "isotope": "67Zn", "quadrupole_coupling_size_MHz": 5.94, "highest_NQR_line_MHz": 1.65}, "Zn2": {"Vzz_1e21_V_per_m2": 4.82, "asymmetry": 0.24, "Vzz_axis": "along b", "isotope": "67Zn", "quadrupole_coupling_size_MHz": 14.2, "highest_NQR_line_MHz": 4.21}, "Zn3": {"Vzz_1e21_V_per_m2": 3.22, "asymmetry": 0.5, "Vzz_axis": "along b", "isotope": "67Zn", "quadrupole_coupling_size_MHz": 9.5, "highest_NQR_line_MHz": 2.73}}}, "structure": {"cell": {"a": 11.428, "b": 4.043, "c": 14.534, "beta": 109.88}, "sites": [["Y", "4i", 0.0245, 0, 0.3783], ["Y", "4i", 0.1148, 0, 0.9228], ["Y", "4i", 0.2423, 0, 0.2302], ["Ag", "4i", 0.2634, 0, 0.596], ["Zn", "4i", 0.3809, 0, 0.4564], ["Zn", "4i", 0.3986, 0, 0.9231], ["Zn", "4i", 0.4679, 0, 0.7694]], "relaxed_in": "r²SCAN", "starting_structure": "a calculated one from the Alexandria database"}, "ground_state": {"method": "r²SCAN", "program": "dft", "energy_above_hull_meV_per_atom": 68, "magnetic_order": "ferromagnetic", "kind_of_order_is_decided_in_this_method": false}, "notes_on_the_results": {"notes": ["At Y1, Y2, Y3 and Ag, a coarser mesh of k-points may change the gradient by up to a quarter, or by 0.04 × 10²¹ V/m² where it is small.", "The remaining notes are on the crystal's structure and ground state.", "The magnetic order is undecided, since the lowest states are too close to rank with confidence."]}, "run_times": {"this_property": ["r²SCAN single point with electric field gradients, 2 runs (14 atoms, spin-polarised): 90 s (288 k-points) and 2.0 min (735 k-points) on 16 vCPUs."]}}